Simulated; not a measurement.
{"formula": "Mg6RhSb2", "space_group": "P-62m", "property": "orbital make-up of the electronic states", "method": {"name": "r²SCAN, with Löwdin's projections of the states", "program": "our DFT code", "known_error": "In our tests on 61 crystals, our DFT code and VASP agreed within 0.05 eV on a centre and 1 point on a share nine times in ten, but another choice of orbitals often changes a share by 10 to 60% of itself, and typically moves a centre by 0.1 eV, or by 0.3 for an early metal's d and 0.7 for a metal's p."}, "notes": ["Our DFT code projects the states on free atoms' orbitals, made orthogonal by Löwdin's method, and our own script averages over energy, so counts and shares are approximate.", "A shell's centre is the mean energy of the middle 80% of its filled states, over all its element's atoms, and its marks are the means around their 10% and 90% points. Its count includes its share of the bonds, so a formally empty shell has one too.", "Energies are from the Fermi level, and states are counted down to −12 eV, or −17 for Sb 5s and Sb 5p. A shell may have gaps between its marks, so its centre is a mean and needn't be a level. Weight in a distant band can pull a mark far out, and the centre too.", "Densities of states are of both spins, and are converged to about 5%, except beside narrow peaks and in dips. Those at the Fermi level are averaged over about 0.1 eV, so beside a steep edge they take in its tail.", "These states are calculated without spin–orbit coupling, which would split Sb 5p."], "caution": "Some of these results are doubtful; see the notes after them.", "values": {"filled_shells": {"Rh 4d": {"electrons_per_atom": 9.1, "centre_eV": -1.92, "lower_mark_eV": -2.9, "upper_mark_eV": -1.2}, "Sb 5s": {"electrons_per_atom": 1.9, "centre_eV": -9.49, "lower_mark_eV": -10.4, "upper_mark_eV": -5.2}, "Sb 5p": {"electrons_per_atom": 4.8, "centre_eV": -2.77, "lower_mark_eV": -4.8, "upper_mark_eV": -0.8}}, "states_at_the_fermi_level_per_eV_per_atom": 0.36, "mean_states_per_eV_per_atom_in_ranges_from_the_fermi_level": {"−1.5 to 0 eV": 0.47, "−0.3 to 0 eV": 0.35, "0 to 0.3 eV": 0.4, "0 to 1.5 eV": 0.23}, "shares_at_the_fermi_level_percent": {"Sb 5p": 29, "Rh 4d": 6, "Sb 5s": 1, "the rest": 64}, "states_at_the_fermi_level_per_eV_per_atom_of_its_element": {"Rh 4d": 0.2, "Sb 5s": 0.02, "Sb 5p": 0.47}}, "structure": {"cell": {"a": 7.345, "c": 4.178}, "sites": [["Mg", "3f", 0.3729, 0, 0], ["Mg", "3g", 0.7657, 0, 0.5], ["Rh", "1a", 0, 0, 0], ["Sb", "2d", "1/3", "2/3", 0.5]], "relaxed_in": "r²SCAN", "starting_structure": "a calculated one from the Alexandria database"}, "ground_state": {"method": "r²SCAN", "program": "our DFT code", "energy_above_hull_meV_per_atom": 56, "magnetic_order": "none"}, "notes_on_the_results": {"notes": ["Within 1.5 eV of the Fermi level the density of states, per eV and atom and averaged over about 0.1 eV, is highest (0.94) at the lower end of that range. Within 1.5 eV of the Fermi level it is lowest (0.088) at +0.95 eV.", "The rest of the states lies in shells that aren't named, such as most elements' outer s, or in no orbital, as between the atoms. At the Fermi level it is so large that the named shells are a poor description. Most metals' empty p shells aren't projected on, so their neighbours' counts and shares take in part of that weight."]}, "run_times": {"this_property": ["Our DFT code, r²SCAN single point with density of states (9 atoms, 324 k-points, 1,936-point k-mesh for the density of states): 14 s on 16 vCPUs (AMD EPYC)."]}}